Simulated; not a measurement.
{"formula": "Ti2Mn2CoIrSi2", "space_group": "P-4m2", "property": "band gap under pressure", "method": {"name": "r²SCAN, from cells of slightly less and more volume with the shape and atoms relaxed, at 0 K", "program": "dft", "known_error": "In our tests of r²SCAN on nine mostly stiff crystals without moments, the gap's dE/d ln V was on average 1.0 eV from the measured one and its dE/dP 7 meV per GPa, though a soft crystal's error per GPa can be many times that."}, "notes": ["The slopes leave out spin–orbit coupling, which can change them.", "The remaining notes are on the crystal's structure and ground state.", "r²SCAN puts the magnetic metals Cr, Fe and Co too low in energy beside many of their compounds, so one that has been made can seem unstable, most of all where that element is among its competing phases.", "In an intermetallic compound, boride, carbide or silicide of a transition metal, the gap in r²SCAN can be too wide as well as too narrow."], "caution": "Some of these results are doubtful; see the notes after them.", "values": {"gap_slope_with_pressure_meV_per_GPa": 0.4, "gap_slope_with_log_volume_eV": -0.1, "least_direct_gap_slope_with_log_volume_eV": -0.07, "hydrostatic_bulk_modulus_GPa": 248}, "structure": {"cell": {"a": 4.088, "c": 5.794}, "sites": [["Ti", "2g", 0, 0.5, 0.2406], ["Mn", "1a", 0, 0, 0], ["Mn", "1c", 0.5, 0.5, 0.5], ["Co", "1b", 0.5, 0.5, 0], ["Ir", "1d", 0, 0, 0.5], ["Si", "2g", 0, 0.5, 0.7555]], "relaxed_in": "r²SCAN", "starting_structure": "a calculated one from the Open Quantum Materials Database"}, "ground_state": {"method": "r²SCAN", "program": "dft", "energy_above_hull_meV_per_atom": 94, "band_gap_eV": 0.2, "band_gap_with_spin_orbit_eV": 0.19, "magnetic_order": "none"}, "notes_on_the_results": {"notes": ["With 1% less and more volume (steps of 0.01 in ln V), and the shape and atoms relaxed, the pressure changes by +2.53 and −2.42 GPa, which is a bulk modulus of 248 GPa. Each 1% of volume changes a by 0.34% and c by 0.33%.", "The r²SCAN gap changes by +1 meV when squeezed and by −1 meV when stretched, so dE/d ln V is −0.10 eV and dE/dP is 0.4 meV per GPa.", "The least direct gap changes by +1 meV when squeezed and by −1 meV when stretched, so its dE/d ln V is −0.07 eV and its dE/dP is 0.3 meV per GPa.", "A slope of under 1 eV in the volume is within the method's error, so even its sign is unsure."]}, "run_times": {"this_property": ["r²SCAN relaxation in a fixed cell, 5 runs (8 atoms, 392 k-points): from 17 s (1 step) to 24 s (4 steps) on 4 vCPUs (AMD EPYC), summing to 1.7 min.", "r²SCAN single point with band energies, 3 runs (8 atoms): from 19 s to 21 s (both of those: 216 k-points, bands at 139 k-points) on 4 vCPUs (AMD EPYC), summing to 60 s.", "Together these used 11 vCPU-minutes."]}}